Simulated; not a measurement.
{"formula": "La2AuSb4", "space_group": "P-4m2", "property": "plasma frequency and Fermi velocity", "method": {"name": "r²SCAN+rVV10", "program": "The DFT code and BoltzTraP2 26.3.1", "known_error": "In our tests on 28 metals, its plasma frequencies missed the measured ones by 13% in the median and were mostly too high, most of all in the magnets Fe and FeSn, at 1.7 and 2.6 times the measured."}, "notes": ["BoltzTraP2 interpolated the bands from 1672 irreducible k-points. The sums over the Fermi surface are at 300 K, without spin–orbit coupling. The plasma frequency is Drude's, unscreened. All electrons are taken to have one mean free path λ, which isn't calculated. Correlations that make electrons heavier are left out."], "values": {"plasma_frequency_eV": 4.6, "rms_fermi_velocity_1e5_m_per_s": 7.61, "resistivity_times_mean_free_path_1e-16_ohm_m2": 19.5, "lowest_plasma_frequency_eV": 1.8, "highest_plasma_frequency_eV": 5.49, "resistivity_times_mean_free_path_along_best_axis_1e-16_ohm_m2": 13.9, "resistivity_times_mean_free_path_along_worst_axis_1e-16_ohm_m2": 93.9}, "structure": {"cell": {"a": 4.492, "c": 10.004}, "sites": [["La", "2g", 0, 0.5, 0.2412], ["Au", "1a", 0, 0, 0], ["Sb", "1c", 0.5, 0.5, 0.5], ["Sb", "1d", 0, 0, 0.5], ["Sb", "2g", 0, 0.5, 0.8497]], "relaxed_in": "r²SCAN+rVV10", "starting_structure": "a calculated one from the Alexandria database"}, "ground_state": {"method": "r²SCAN+rVV10", "program": "dft", "energy_above_hull_meV_per_atom": 22, "magnetic_order": "none"}, "notes_on_the_results": {"notes": ["The plasma frequency is 5.49 eV in the ab plane and 1.80 along c, with a root mean square of 4.60. On their own k-mesh, these sums have 0.40 states per eV and atom at the Fermi level.", "The resistivity times λ is 13.9 × 10⁻¹⁶ Ω m² in the ab plane and 93.9 along c, with a harmonic mean of 19.5."]}, "run_times": {"this_property": ["r²SCAN+rVV10 single point with band energies (7 atoms, 216 k-points, bands at 50 k-points): 23 s on 4 vCPUs (AMD EPYC).", "r²SCAN+rVV10 single point with band energies, 6 runs (7 atoms, 216 k-points): from 13 s (bands at 115 k-points) to 34 s (bands at 660 k-points) on 16 vCPUs (AMD EPYC), summing to 2.2 min.", "BoltzTraP2, band interpolation and Boltzmann transport, 5 runs (7 atoms, 5 bands): from 4 s (50 irreducible k-points) to 23 s (1,672 irreducible k-points) on 4 vCPUs (AMD EPYC), summing to 46 s.", "r²SCAN+rVV10 single point with band energies, 2 runs (7 atoms, 216 k-points): 22 s (bands at 320 k-points) and 64 s (bands at 1,672 k-points) on 16 vCPUs (AMD EPYC).", "Together these used 64 vCPU-minutes."]}}